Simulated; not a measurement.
{"formula": "ZrNi4Ga", "space_group": "F-43m", "property": "orbital make-up of the electronic states", "method": {"name": "r²SCAN, with Löwdin's projections of the states", "program": "our DFT code", "known_error": "In our tests on 61 crystals, our DFT code and VASP agreed within 0.05 eV on a centre and 1 point on a share nine times in ten, but another choice of orbitals often changes a share by 10 to 60% of itself, and typically moves a centre by 0.1 eV, or by 0.3 for an early metal's d and 0.7 for a metal's p."}, "notes": ["Our DFT code projects the states on free atoms' orbitals, made orthogonal by Löwdin's method, and our own script averages over energy, so counts and shares are approximate.", "A shell's centre is the mean energy of the middle 80% of its filled states, over all its element's atoms, and its marks are the means around their 10% and 90% points. Its count includes its share of the bonds, so a formally empty shell has one too.", "Energies are from the Fermi level, and states are counted down to −12 eV, or −17 for Zr 4d, Ga 4s and Ga 4p. A shell may have gaps between its marks, so its centre is a mean and needn't be a level. Weight in a distant band can pull a mark far out, and the centre too.", "Densities of states are of both spins, and are converged to about 5%, except beside narrow peaks and in dips. Those at the Fermi level are averaged over about 0.1 eV, so beside a steep edge they take in its tail.", "The rest of the states lies in shells that aren't named, such as most elements' outer s, or in no orbital, as between the atoms. Most metals' empty p shells aren't projected on, so their neighbours' counts and shares take in part of that weight."], "structure": {"cell": {"a": 6.73}, "sites": [["Zr", "4a", 0, 0, 0], ["Ni", "16e", 0.6244, 0.6244, 0.6244], ["Ga", "4c", 0.25, 0.25, 0.25]], "relaxed_in": "r²SCAN", "starting_structure": "a calculated one from the Alexandria database"}, "values": {"filled_shells": {"Zr 4d": {"electrons_per_atom": 3.2, "centre_eV": -3.15, "lower_mark_eV": -6.0, "upper_mark_eV": -1.0}, "Ni 3d": {"electrons_per_atom": 8.8, "centre_eV": -2.26, "lower_mark_eV": -3.9, "upper_mark_eV": -0.8}, "Ga 4s": {"electrons_per_atom": 1.3, "centre_eV": -7.51, "lower_mark_eV": -9.1, "upper_mark_eV": -2.7}, "Ga 4p": {"electrons_per_atom": 2.5, "centre_eV": -3.99, "lower_mark_eV": -6.4, "upper_mark_eV": -1.1}}, "states_at_the_fermi_level_per_eV_per_atom": 0.81, "mean_states_per_eV_per_atom_in_ranges_from_the_fermi_level": {"−1.5 to 0 eV": 1.44, "−0.3 to 0 eV": 0.64, "0 to 0.3 eV": 0.92, "0 to 1.5 eV": 0.56}, "shares_at_the_fermi_level_percent": {"Ni 3d": 65, "Ga 4p": 12, "Zr 4d": 9, "Ga 4s": 1, "the rest": 13}, "states_at_the_fermi_level_per_eV_per_atom_of_its_element": {"Zr 4d": 0.45, "Ni 3d": 0.79, "Ga 4s": 0.04, "Ga 4p": 0.56}}, "ground_state": {"method": "r²SCAN", "program": "our DFT code", "energy_above_hull_meV_per_atom": 36, "magnetic_order": "none"}, "notes_on_the_results": {"notes": ["Within 1.5 eV of the Fermi level the density of states, per eV and atom and averaged over about 0.1 eV, is highest (2.91) at −1.35 eV. It stays above half of that from −1.58 to −0.88 eV, which reaches beyond those 1.5 eV. Within 1.5 eV of the Fermi level it is lowest (0.087) at +0.85 eV."]}, "run_times": {"this_property": ["Our DFT code, r²SCAN single point with density of states (6 atoms, 9×9×9 k-mesh, 17×17×17 k-mesh for the density of states): 33 s on 4 vCPUs (AMD EPYC)."]}}